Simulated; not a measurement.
{"step": "Ru(C2H5)Cp(CO)2* → Ru(C2H5)(CO)2* + (Cp)*", "abbreviations": {"Cp": "cyclopentadienyl, C5H5"}, "face": "Ru(10-11)", "about": "Part of a network of reactions for the thermal atomic layer deposition of Ru on itself. The slab was cut from the crystal at rev-vdW-DF2's lattice (a = 2.711, c = 4.276 Å), and is 6.5 Å thick, with its lowest 50% of atoms held. In rev-vdW-DF2 its surface energy is 10% above that of the lowest face that was tried, (0001). In rev-vdW-DF2's tests of this slab with Cl, CO and an adatom, a finer k-mesh than the energies' moved an energy of adsorption by up to 0.02 eV (1.0%), a wider cell (where the site was the same) by 0.008 eV (0.4%), and more held layers by 0.09 eV (4.8%), where the percentages are of those energies' mean size.", "method": "Plane-wave PAW DFT in our DFT code. rev-vdW-DF2 made the structures and vibrations, from starts that learned potentials proposed, and r²SCAN+rVV10, optB88-vdW and RPBE are single points on those structures. optB88-vdW is close kin to rev-vdW-DF2, so their agreement shows little, and RPBE has no dispersion, so it binds large fragments too weakly. A star marks what is adsorbed. Each fragment is alone in its cell on a clean face, where a film that grows is crowded and rough. Energies are electronic, with no zero-point energy unless they say so. The slab is Ru96, with its lowest 48 atoms held, in a cell of 1.59 nm² by 25 Å, with a dipole correction. Its k-mesh is 2×2 shifted for structures and 2×2 shifted for energies, which are extrapolated from a Gaussian smearing of 0.2 eV. Each energy had a search for lower electronic states. rev-vdW-DF2's also tested for a magnet, and the other methods have spin only where it found one. Wavenumbers are with the slab held still, so by the reduced mass the stretch of a bond to one of its atoms is too low, by up to about half where that atom is much the lighter. Reactants and products are each at their lowest found, and apart, from runs that aren't among those timed here. For a metal complex that any cycle doses, a whole silane, H2, O2, O3 and N2O, that is only among the forms in which it lands from the gas. Free molecules and solids were relaxed in rev-vdW-DF2 too, in cells and meshes of their own, and each method has one cutoff for them and the slab. Atoms count as bonded within 1.22 times the sum of their covalent radii plus 0.1 Å, and hollows of different stacking aren't told apart.", "search": "The learned potential PET-MAD began 32 scans, and refined the lowest. Another learned potential climbed from 32 copies of the lowest tops. DFT tried 3 of the lowest paths, and a lower one may exist. Moves between sites and conformers are taken to be faster than the step. One calculator jumped between all these structures, which is the likely cause of any warning on its trajectory's energy.", "known_errors": ["Against 15 barriers of small molecules on Ru, Rh, Ir and NiAl, derived from measurements (three are those of functionals that match molecular beams, one of them RPBE), the mean absolute error was 0.41 eV (46% of the mean size) in rev-vdW-DF2, 0.50 (55%) in r²SCAN+rVV10, 0.35 (39%) in optB88-vdW and 0.16 (18%) in RPBE. On average rev-vdW-DF2 put the 7 from the gas 0.56 eV (77%) too low, the 5 splittings on the surface 0.29 eV (31%) too low and the 3 recombinations 0.28 eV (22%) too high. In rev-vdW-DF2, 29 differences between them of over 0.2 eV (0.87 on average) were 58% off, and 86% had the right sign. So rev-vdW-DF2 missed our pass mark (0.2 eV and 25%, with differences under 50% off and 85% right in sign). RPBE met it. Trends between faces are barely tested. No measured case had a halogen, a precursor or a large ligand, or was on Mo or a silicide.", "In all 26 whole reactions that were checked against tabulated enthalpies (of metal halides, carbonyls and RuO₄), all four methods put the way from the gaseous precursor to the film too far uphill, by a mean 1.6 to 1.9 eV a molecule (47% to 57% of the mean size). Their spread doesn't show this error, and how it's shared among the steps is unknown.", "A random 162 steps were searched again on PET-MAD alone, about three times as hard and from another seed. In rev-vdW-DF2 its top was over 0.1 eV lower (about 14% of a typical barrier) in 24, and that much higher in 11. Only 10 of the lower ones were converged saddles that lead to the products, and those were at most 0.5 eV lower.", "As a test of the program alone, VASP made r²SCAN+rVV10 single points on the same structures for 1099 steps of smaller fragments without spin. Its barriers differed from our DFT code's by a mean 0.004 eV (0.6% of their mean size), and by at most 0.03."], "outcome": "The top is a saddle that was converged on DFT's forces, with a negative curvature along its mode. DFT relaxations from its two sides gave the structures before and after it. Those could stop at 0.05 eV/Å, so either may be a shelf and no true minimum. It's the highest point of a path of several stages, not all of which DFT followed. The reactants are still whole on both sides of this saddle, so it only changes how they're bound. A further search went on from there towards the products, and its top lies 0.49 eV lower in rev-vdW-DF2.", "top_above_the_reactants_eV": {"rev-vdW-DF2": 0.24, "r²SCAN+rVV10": 0.27, "optB88-vdW": 0.24, "RPBE": 0.28, "range": "0.04 eV, 16% of their mean size (0.03 eV without RPBE)"}, "top_above_the_free_molecule_eV": {"rev-vdW-DF2": -3.35, "r²SCAN+rVV10": -3.88, "optB88-vdW": -3.04, "RPBE": -0.45, "range": "3.43 eV, 128% of their mean size (0.84 eV without RPBE)", "signs": "agree"}, "reaction_energy_eV": {"rev-vdW-DF2": -1.52, "r²SCAN+rVV10": -1.71, "optB88-vdW": -1.42, "RPBE": -1.45, "range": "0.29 eV, 19% of their mean size (0.29 eV without RPBE)", "signs": "agree"}, "rates": {"about": "By transition-state theory, at kT/h over the highest in free energy of the top and the two sides, with no tunnelling, diffusion or count of equivalent paths. Where two fragments meet, a constant is per site, and is to be multiplied by both coverages. The adsorbate's atoms vibrate harmonically on a rigid slab, with imaginary modes and those under 50 cm⁻¹ raised to that, which understates the entropy of what is loosely bound.", "°C": [200, 300, 400], "forward": {"rev-vdW-DF2_zero_point_change_to_the_top_eV": -0.06, "rev-vdW-DF2_prefactor_over_the_top_at_300_°C_per_s": "6.0e+12", "log10_rate_constant_per_s": {"rev-vdW-DF2": [10.7, 11.2, 11.4], "r²SCAN+rVV10": [10.5, 11.0, 11.3], "optB88-vdW": [10.8, 11.2, 11.5], "RPBE": [10.4, 10.9, 11.2], "range": [0.4, 0.3, 0.3], "range_without_RPBE": [0.3, 0.2, 0.2]}}, "backward": {"rev-vdW-DF2_zero_point_change_to_the_top_eV": 0.03, "rev-vdW-DF2_prefactor_over_the_top_at_300_°C_per_s": "2.7e+12", "log10_rate_constant_per_s": {"rev-vdW-DF2": [-6.6, -3.3, -0.9], "r²SCAN+rVV10": [-8.9, -5.1, -2.5], "optB88-vdW": [-5.6, -2.4, -0.2], "RPBE": [-6.2, -3.0, -0.7], "range": [3.3, 2.7, 2.3], "range_without_RPBE": [3.3, 2.7, 2.3]}}, "from_the_gas": {"about": "Of an ideal gas that is trapped at every collision, and then either leaves or takes this step, on 15 sites a nm².", "collisions_per_site_and_s_at_10_Pa": [5100.0, 4600.0, 4300.0], "log10_chance_per_collision": {"rev-vdW-DF2": [0.0, 0.0, 0.0], "r²SCAN+rVV10": [0.0, 0.0, 0.0], "optB88-vdW": [0.0, 0.0, 0.0], "RPBE": [-1.4, -2.4, -3.1], "range": [1.4, 2.4, 3.1], "range_without_RPBE": [0.0, 0.0, 0.0]}}}, "in_rev-vdW-DF2": {"apart": {"Ru(C2H5)Cp(CO)2*": "Ru to 4 Ru; C to 1 Ru; C to 2 Ru (×2); H to 1 Ru; O to 2 Ru; C to 3 Ru; O to 1 Ru", "Ru(C2H5)(CO)2*": "Ru to 4 Ru; C to 3 Ru (×2); O to 1 Ru", "(Cp)*": "C to 1 Ru (×3); C to 2 Ru (×2)"}, "along_the_path": {"before": {"eV_against_the_top_on_the_structures_mesh": -0.1, "parting_Ru1–C11_Å": 2.15, "bonded": "Ru to 4 Ru; C to 1 Ru (×2); C to 2 Ru (×2); H to 1 Ru; O to 2 Ru; C to 3 Ru; O to 1 Ru"}, "top": {"eV_against_the_top_on_the_structures_mesh": 0.0, "parting_Ru1–C11_Å": 2.17, "bonded": "Ru to 4 Ru; C to 1 Ru (×2); C to 2 Ru (×2); O to 2 Ru; C to 3 Ru; O to 1 Ru"}, "after": {"eV_against_the_top_on_the_structures_mesh": -0.28, "parting_Ru1–C11_Å": 2.34, "bonded": "Ru to 4 Ru; C to 1 Ru (×3); C to 2 Ru (×2); O to 2 Ru; C to 3 Ru; O to 1 Ru"}}, "at_the_top": {"bonds_to_the_slab_Å": {"Ru1–Ru(s)": [2.56, 2.68, 2.75, 2.88], "C9–Ru(s)": [2.31], "C15–Ru(s)": [2.23], "C17–Ru(s)": [2.23, 2.35], "C19–Ru(s)": [2.03, 2.07], "O20–Ru(s)": [2.21, 2.26], "C21–Ru(s)": [2.06, 2.24, 2.36], "O22–Ru(s)": [2.27]}, "own_bonds_Å": {"Ru1–C2": 2.18, "C2–C5": 1.52, "Ru1–C11": 2.17, "C9–C11": 1.47, "Ru1–C13": 2.28, "C11–C13": 1.43, "C13–C15": 1.48, "C9–C17": 1.48, "C15–C17": 1.46, "Ru1–C19": 2.04, "C19–O20": 1.31, "Ru1–C21": 2.06, "C21–O22": 1.25}, "bader_charge_e": -1.42, "bader_charges_e": {"Ru1": 0.58, "C2": -0.12, "C5": 0.03, "C9": -0.13, "C11": -0.13, "C13": -0.1, "C15": -0.12, "C17": -0.23, "C19": 0.27, "O20": -1.05, "C21": 0.4, "O22": -1.06}, "work_function_eV": {"clean": 5.2, "with_it": 4.79}, "d_band_centre_of_the_bonded_atoms_when_clean_eV": -1.38, "largest_move_of_a_slab_atom_Å": 0.17, "wavenumbers_cm-1": "76i 67 82 106 117 140 157 168 185 208 226 232 240 245 262 278 287 301 355 374 389 426 447 468 480 526 554 679 691 699 732 748 755 846 866 896 907 942 945 966 997 1017 1047 1142 1177 1183 1215 1231 1250 1285 1347 1354 1414 1431 1440 1446 2732 2912 2957 2972 2994 3002 3018 3058 3095 3109", "structure_Å": "Ru1 0.00 0.00 1.82; C2 0.02 1.15 3.67; H3 1.07 1.20 3.99; H4 -0.28 2.17 3.37; C5 -0.89 0.63 4.77; H6 -1.92 0.50 4.42; H7 -0.92 1.36 5.60; H8 -0.54 -0.32 5.20; C9 -0.07 -3.02 2.01; H10 -0.86 -3.76 2.14; C11 -0.04 -1.87 2.92; H12 -0.83 -1.72 3.65; C13 1.31 -1.42 3.03; H14 1.71 -0.84 3.86; C15 2.19 -2.38 2.31; H16 3.20 -2.55 2.67; C17 1.33 -3.46 1.83; H18 1.64 -4.53 2.04; C19 1.33 1.42 1.19; O20 2.14 2.37 1.56; C21 -1.78 1.01 1.52; O22 -2.58 1.82 2.02; Ru(s) 1.71 0.03 -0.24; Ru(s) -0.08 -2.12 -0.13; Ru(s) -2.08 -0.43 0.08; Ru(s) -0.32 1.79 0.01; Ru(s) 2.57 -2.45 0.12; Ru(s) 0.84 -4.63 -0.01; Ru(s) 3.46 2.10 -0.25; Ru(s) 1.41 3.84 0.07; Ru(s) -2.95 2.12 -0.20"}}, "notes": ["Whatever has over nine atoms other than H is in a wider cell than the rest. Each energy is taken against its own cell's clean slab."], "run_times": ["a search for a fragment's poses with the learned potential PET-MAD (118 atoms): 1,679 s on 16 vCPUs (Intel Xeon).", "a search for a step's saddles with the learned potential PET-MAD, 2 runs (118 atoms): 2,667 to 3,301 s each on 16 vCPUs (AMD EPYC, Intel Xeon).", "rev-vdW-DF2 search for a saddle and its ends in our DFT code, with the learned potential PET-MAD choosing the steps, 2 runs (118 atoms): 1,927 to 4,214 s each on 16 vCPUs (AMD EPYC, Intel Xeon).", "rev-vdW-DF2 relaxation of a slab in our DFT code (96 atoms): 107 s on 16 vCPUs (Intel Xeon).", "rev-vdW-DF2 single point on a slab in our DFT code, with a search for lower electronic states, 3 runs (96 to 118 atoms): 45 to 613 s each on 16 vCPUs (AMD EPYC, Intel Xeon).", "r²SCAN+rVV10 single point on a slab in our DFT code, with a search for lower electronic states, 2 runs (96 to 118 atoms): 422 to 503 s each on 16 vCPUs (Intel Xeon).", "optB88-vdW single point on a slab in our DFT code, with a search for lower electronic states, 2 runs (96 to 118 atoms): 58 to 225 s each on 16 vCPUs (AMD EPYC, Intel Xeon).", "RPBE single point on a slab in our DFT code, with a search for lower electronic states, 2 runs (96 to 118 atoms): 39 to 63 s each on 16 vCPUs (AMD EPYC).", "searches for saddles and their ends with a learned potential, and not DFT (118 atoms): 33 s on one shared H100.", "rev-vdW-DF2 force constants of an adsorbate by finite differences in our DFT code, 4 runs (118 atoms): 1,383 to 3,427 s each on 16 vCPUs (AMD EPYC, Intel Xeon)."]}